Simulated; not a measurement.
{"formula": "CaCu2Zn10", "space_group": "Fmmm", "property": "electric field gradients and quadrupole couplings", "method": {"name": "r²SCAN", "program": "dft", "known_error": "In our tests on 74 crystals, 83 quadrupole couplings of various elements lay typically 10% from the measured ones, and within 25% four times in five, though small ones can be far off."}, "notes": ["The gradients are for atoms at rest. Vzz is the tensor's principal value of largest size. A coupling is the size of eQVzz/h, for the isotope's tabulated quadrupole moment Q (Stone, IAEA, INDC(NDS)-0833, 2021). A site's number counts its element's sites in the structure's order."], "caution": "Some of these results are doubtful; see the notes after them.", "structure": {"cell": {"a": 4.974, "b": 12.454, "c": 12.466}, "sites": [["Ca", "4a", 0, 0, 0], ["Cu", "8e", 0.25, 0.25, 0], ["Zn", "8d", 0.25, 0, 0.25], ["Zn", "16m", 0, 0.1131, 0.3917], ["Zn", "16m", 0, 0.1795, 0.1723]], "relaxed_in": "r²SCAN", "starting_structure": "a calculated one from the Alexandria database"}, "values": {"sites": {"Ca": {"Vzz_1e21_V_per_m2": -0.75, "asymmetry": 0.31, "isotope": "43Ca", "quadrupole_coupling_size_MHz": 0.743, "highest_NQR_line_MHz": 0.158}, "Cu": {"Vzz_1e21_V_per_m2": -1.94, "asymmetry": 0.13, "Vzz_axis": "along a (towards a neighbouring Cu)", "isotope": "63Cu", "quadrupole_coupling_size_MHz": 10.3, "highest_NQR_line_MHz": 5.17}, "Zn1": {"Vzz_1e21_V_per_m2": 1.04, "asymmetry": 0.53, "isotope": "67Zn", "quadrupole_coupling_size_MHz": 3.07, "highest_NQR_line_MHz": 0.878}, "Zn2": {"Vzz_1e21_V_per_m2": 2.74, "asymmetry": 0.93, "isotope": "67Zn", "quadrupole_coupling_size_MHz": 8.08, "highest_NQR_line_MHz": 2.16}, "Zn3": {"Vzz_1e21_V_per_m2": 1.9, "asymmetry": 0.4, "isotope": "67Zn", "quadrupole_coupling_size_MHz": 5.62, "highest_NQR_line_MHz": 1.64}}}, "ground_state": {"method": "r²SCAN", "program": "dft", "energy_above_hull_meV_per_atom": 44, "magnetic_order": "none"}, "notes_on_the_results": {"notes": ["At Cu, a coarser mesh of k-points changes the gradient by 12%.", "Among the atoms of Cu, Vzz lies along 2 different directions.", "By Löwdin's projections, Cu's d orbitals hold 9.81 electrons, and dxy + dx²−y² − (dxz + dyz)/2 − dz² is +0.01, with z along the axis of Vzz. These counts move charge from anions to cations, so they compare only between sites with like neighbours, and to about 0.03 electron. A positive imbalance makes Vzz more positive, but uneven p orbitals, which aren't counted, often outweigh it.", "At Ca, Zn1, Zn2 and Zn3, a coarser mesh of k-points may change the gradient by up to a quarter, or by 0.04 × 10²¹ V/m² where it is small.", "Where the asymmetry is near 1, Vzz's sign and axis say little."]}, "run_times": {"this_property": ["r²SCAN single point with electric field gradients, 2 runs (13 atoms): 15 s (500 k-points) and 26 s (1,215 k-points) on 16 vCPUs (AMD EPYC).", "r²SCAN single point (13 atoms, 500 k-points): 20 s on 16 vCPUs (AMD EPYC).", "Together these used 16 vCPU-minutes."]}}